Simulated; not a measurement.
{"formula": "Ag4PdF5", "space_group": "I4/m", "property": "electric field gradients and quadrupole couplings", "method": {"name": "r²SCAN", "program": "dft", "known_error": "In our tests on 74 crystals, none a known magnet or with a U, 83 quadrupole couplings lay typically 10% from the measured ones, but small ones can be far off, and in four salts with nearly degenerate d orbitals Fe's Mössbauer splittings were mostly 1.6 to 3 times too large."}, "notes": ["The gradients are for atoms at rest. Vzz is the tensor's principal value of largest size. A site's number counts its element's sites in the structure's order.", "The gradients are those of the magnetic state, whose order, uneven filling of the orbitals or slight distortion can give a site a gradient or an asymmetry that the structure's symmetry forbids. Where it makes a site's atoms differ, the largest is given.", "The remaining notes are on the crystal's structure and ground state.", "Without a U, r²SCAN can turn an insulating oxide or halide with moments into a metal.", "r²SCAN can give a metal moments that are too large, or that the real one lacks, and can choose the wrong order."], "caution": "Some of these results are doubtful; see the notes after them.", "structure": {"cell": {"a": 8.42, "c": 4.142}, "sites": [["Ag", "8h", 0.1434, 0.4113, 0], ["Pd", "2a", 0, 0, 0], ["F", "2b", 0, 0, 0.5], ["F", "8h", 0.1354, 0.781, 0]], "relaxed_in": "r²SCAN", "starting_structure": "a calculated one from the Alexandria database"}, "values": {"sites": {"Ag": {"Vzz_1e21_V_per_m2": 4.61, "asymmetry": 0.46, "Vzz_axis": "at right angles to c"}, "Pd": {"Vzz_1e21_V_per_m2": null}, "F1": {"Vzz_1e21_V_per_m2": 15.5, "asymmetry": 0.0}, "F2": {"Vzz_1e21_V_per_m2": 4.01, "asymmetry": 0.04}}}, "ground_state": {"method": "r²SCAN", "program": "dft", "energy_above_hull_meV_per_atom": 38, "magnetic_order": "antiferromagnetic"}, "notes_on_the_results": {"notes": ["In 10²¹ V/m², Vzz comes out as −5.01 (asymmetry 0.01) at Pd. That isn't given as a value, since it's what is left of large parts that cancel, on which our codes have disagreed.", "By Löwdin's projections, Ag's d orbitals hold 9.89 electrons, and dxy + dx²−y² − (dxz + dyz)/2 − dz² is −0.04, with z along the axis of Vzz. These counts move charge from anions to cations, so they compare only between sites with like neighbours, and to about 0.03 electron. A positive imbalance makes Vzz more positive, but uneven p orbitals, which aren't counted, often outweigh it.", "At F1 and F2, a coarser mesh of k-points may change the gradient by up to a quarter, or by 0.04 × 10²¹ V/m² where it is small.", "The remaining notes are on the crystal's structure and ground state.", "Against the structure on which the magnetic orders were first compared, the lowest one's relaxation strains the crystal by up to 2.8% and shifts atoms by up to 0.09 Å."]}, "run_times": {"this_property": ["r²SCAN single point with electric field gradients, 2 runs (20 atoms, spin-polarised): 61 s (330 k-points) and 3.2 min (700 k-points) on 16 vCPUs (AMD EPYC).", "r²SCAN single point (20 atoms, 324 k-points, spin-polarised): 1.8 min on 16 vCPUs (AMD EPYC).", "Together these used 96 vCPU-minutes."]}}